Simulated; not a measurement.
{"formula": "FrTiVF6", "space_group": "Imma", "property": "effective masses", "method": {"name": "r²SCAN+U without spin–orbit coupling or phonons, as the bare bands' conductivity masses, averaged over each edge's carriers at 300 K", "program": "The DFT code and BoltzTraP2 26.3.1"}, "notes": ["A carrier's mass is the harmonic mean over directions.", "The distance to the next band is the least at one k-point, among the states within 0.1 eV of the edge.", "A density-of-states mass is that of one band with both spins which would hold as many carriers.", "The moments are held in their order, which a real crystal may have lost at 300 K. Another order, even of nearly the same energy, can halve or double a heavy mass.", "Values are capped at 50 mₑ. A heavier mass is only rough, and the interpolation's noise can make it far too light.", "These masses can depend strongly on the U, and with the same U two codes differed by a quarter in one of our tests. Real carriers in such a crystal may hop as small polarons, which are left out.", "Coordinates of k are in the reciprocal axes of the conventional cell.", "The remaining notes are on the crystal's structure and ground state.", "Nearly all the compounds of Fr from which the hull is built are copies of like elements' compounds, so a missing competing phase is likelier than usual.", "In our tests on five chlorides and bromides, the gap in r²SCAN with a U was up to 1.5 eV too narrow. We have tested no fluoride, whose gap may be several eV too narrow.", "r²SCAN+U can choose the wrong magnetic order, or give one to a crystal that really has none."], "caution": "Some of these results are doubtful; see the notes after them.", "structure": {"cell": {"a": 7.581, "b": 7.526, "c": 10.549}, "sites": [["Fr", "4e", 0, 0.25, 0.6203], ["Ti", "4a", 0, 0, 0], ["V", "4c", 0.25, 0.25, 0.25], ["F", "4e", 0, 0.25, 0.3252], ["F", "4e", 0, 0.25, 0.9311], ["F", "16j", 0.1892, 0.0495, 0.1216]], "relaxed_in": "r²SCAN+U (U = 1.4 eV on Ti and 1 eV on V)", "starting_structure": "a guess, made by putting other elements into another crystal's structure, with its cell estimated from like compounds, by learned potentials and a fit to DFT's volumes"}, "values": {"electron_mass_mₑ": 6.7, "electron_masses_by_direction_mₑ": {"along b": 2.4, "along c": "over 50", "along a": "over 50"}, "electron_density_of_states_mass_mₑ": 6.5, "effective_density_of_conduction_states_at_300_K_per_cm3": 4.2e+20, "conduction_bottom_at": "Γ", "distance_to_the_next_conduction_band_of_its_spin_eV": 0.13, "distance_to_the_conduction_bottom_of_the_other_spin_eV": 0.72, "hole_mass_mₑ": 5.4, "hole_masses_by_direction_mₑ": {"along a": 2.2, "along c": 15, "along b": 29}, "hole_density_of_states_mass_mₑ": 4.2, "effective_density_of_valence_states_at_300_K_per_cm3": 2.1e+20, "valence_top_at": "zone-boundary point k = (0, 0, 1)", "distance_to_the_next_valence_band_of_its_spin_eV": 0.17, "distance_to_the_valence_top_of_the_other_spin_eV": "over 3"}, "ground_state": {"method": "r²SCAN+U", "program": "dft", "energy_above_hull_meV_per_atom": 0, "magnetic_order": "ferromagnetic"}, "notes_on_the_results": {"notes": ["Electrons, whose edge lies at Γ: 2.36 mₑ along b, 57 along c and 110 along a, with a harmonic mean of 6.66. Their density-of-states mass, that of one band with both spins which would hold as many carriers as all their valleys do, is 6.50 mₑ. At the edge's own wavevector, the next band of its spin lies 0.23 eV higher. Among the states within 0.1 eV of the edge, that vertical distance falls to about 0.13 eV. The other spin's edge lies about 0.72 eV higher.", "Holes, whose edge lies at the zone-boundary point k = (0, 0, 1): 2.22 mₑ along a, 14.7 along c and 28.8 along b, with a harmonic mean of 5.42. Their density-of-states mass, that of one band with both spins which would hold as many carriers as all their valleys do, is 4.15 mₑ. At the edge's own wavevector, the next band of its spin lies 0.26 eV lower. Among the states within 0.1 eV of the edge, that vertical distance falls to about 0.17 eV. The other spin's edge lies about 5.37 eV lower.", "The gap of these bands, 0.64 eV, is well under HSE06's, 1.70, but HSE06 can overstate the gaps of such compounds, so either may be the nearer."], "on_the_method": {"known_error": "We have no test on magnets or on bands as narrow as its electrons' and holes', whose masses depend strongly on the functional and the U, and whose real carriers often hop as small polarons."}}, "run_times": {"this_property": ["r²SCAN+U single point with band energies, 6 runs (18 atoms, 192 k-points, spin-polarised): from 54 s (bands at 1 k-point) to 2.4 min (bands at 320 k-points) on 16 vCPUs (Intel Xeon), summing to 9.6 min.", "BoltzTraP2, band interpolation and Boltzmann transport (18 atoms, 10 bands, 460 irreducible k-points): 6 s on 4 vCPUs (Intel Xeon).", "Together these used 2.6 vCPU-hours."]}}